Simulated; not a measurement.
{"what": "Modifying a surface, as before an etch: added HF, on bare rutile TiO₂(110)", "coverage": "1 HF molecule in the cell, which is 0.9 per nm², or 1/6 for each (1×1) cell of the unreconstructed face", "series": "The coverage changes, through 1, 2, 3, 4, 6 and 9 in the cell.", "method": "Plane-wave PAW DFT in our DFT code, with a smooth cutoff centred on 570 eV, a Γ-centred 2×2 mesh, a dipole correction, and Gaussian smearing of 0.02 eV, extrapolated to zero. Slabs and gases were relaxed in r²SCAN+rVV10. RPBE, rev-vdW-DF2 and HSE06 are single points on the r²SCAN+rVV10 structures and lattice, and of those only rev-vdW-DF2 has dispersion. The cell keeps the untreated lattice, so a modified layer can be strained. Energies have no zero-point, thermal or spin–orbit terms, and none is a barrier. Each slab's energy had a search for lower electronic states, spin-polarised ones included (a lighter one in HSE06). Each gas is the lowest of a few shapes, in each functional's own lowest spin, which needn't be the measured ground state.", "starting_surface": "Ti₃₆H₁₂O₇₈, over 114.8 Å². The slab was cut from the bulk crystal, with 3 trilayers, of which the lowest is held. Its back has split water, which stands in for the crystal below. Binding on this face swings with the number of layers. On the bare slab, split water is bound about 0.1 eV (8%) more strongly than the mean for six and seven layers, and NH₃ within 2% of it. The slab's highest filled level lies in its lower half, about 0.3 eV inside the upper half's gap.", "search": "Basin hopping with short anneals, on the learned potentials PET-MAD-XS and PET-MAD-S (1.6), which have no spin, tried 5,021 structures, with the added atoms on the surface, in its bonds and beneath it. The lowest structures with other added elements were also tried here, first on a learned potential. The surface's own atoms could move, but none was added or lost. A structure didn't count if a molecule had come off (but for a hydride that hydrogen bonds hold), if two like added atoms had bonded, if one lay among the held atoms, or if it stood over 6 Å above the starting top. DFT calculated 13 of them and relaxed 5, with PET-MAD-S choosing the optimiser's steps. The lowest in this cell needn't be the real surface's form, nor one that it can reach.", "known_errors": "This surface's values haven't been checked against measurements. On elemental metals, r²SCAN+rVV10 overbound 14 measured adatoms by a mean 12% of their bonds (0.41 eV), and RPBE erred by 5%. Against nine measured enthalpies of reactions among main-group gases, the bare electronic energies were off by a mean 2% (0.16 eV) in r²SCAN+rVV10, 8% in RPBE, 5% in rev-vdW-DF2 and 2% in HSE06. Against four of tungsten's fluorides, which also lack spin–orbit coupling, r²SCAN+rVV10 overbound by a mean 7% (0.9 eV). Removal energies haven't been checked against measurements, and aren't etch rates. They can jump by several eV between coverages, with how well the hole heals. Of about 1,600 whose remaining atoms another calculation also reached, a fifth were over 10% lower with the rest in its lowest known form. RPBE's removal energies can be far below the others'. In one test each on Si, TiN and HfO₂, relaxing the slabs in RPBE at its own volume raised them by 1, 5 and 19% (up to 0.65 eV), which closed under a fifth of that difference. A second search, twice as hard and from another seed, ended over 0.05 eV a cell above or below the first in 3 of 78 plain overlayers, and in 33 of 76 rebuilt layers. Those 33 differed by a median 3% of the mean reaction energy (0.04 eV), and four by over 10%. On the same structures and one k-point, VASP differed from our DFT code by a mean 0.7% in both 173 reaction energies (0.01 eV) and 100 removal energies (0.03 eV).", "lowest_structure_in_r²SCAN+rVV10": "The added atoms lie on the surface, and break none of its back bonds. Still whole: 0 of the 1 HF.", "reaction_energies_eV (negative is downhill)": [{"reaction": "HF(g) → HF(surface, split or whole)", "mean_from_the_starting_surface": {"r²SCAN+rVV10": -1.72, "RPBE": -1.02, "rev-vdW-DF2": -1.49, "HSE06": -1.46}, "methods_on_its_sign": "they agree"}], "the_modified_layer": {"about": "All in r²SCAN+rVV10, as means over each group. For the surface's own atoms, two numbers are the values before and after the modification. Bonds are judged by distance. A back bond joins two of the starting surface's atoms, other than H and terminal groups, and counts as broken once it's 25% longer or another atom has gone into it. ICOHP (more negative for a stronger covalent bond, and not a bond energy) and the bond order ICOBI come from our DFT code's own, still provisional projection, and compare only between bonds of the same elements. Bader's charges are left out where their basins are in doubt. Löwdin's depend on the projection, and show only trends.", "added_atoms": [{"atoms": "1 F, bonded to 1 Ti", "height_over_those_Å": 1.77, "Bader_charge_e": -0.63, "Löwdin_charge_e": -0.41, "F–Ti": {"length_Å": 1.782, "ICOHP_eV": -6.0, "ICOBI": 0.87}}, {"atoms": "1 H, bonded to 1 O", "height_over_those_Å": 0.73, "Bader_charge_e": 0.62, "Löwdin_charge_e": 0.43, "H–O": {"length_Å": 0.965, "ICOHP_eV": -9.38, "ICOBI": 0.78}}], "lowest_and_highest_added_atom_over_the_starting_top_Å": [0.73, 0.76], "mean_distance_to_the_nearest_like_added_atom_Å": {"F": 10.97, "H": 10.97}, "the_surface's_atoms": [{"atoms": "1 O, bonded to 1 H of the added atoms", "rise_Å": 0.03, "Bader_charge_e": [-1.04, -1.23], "change_of_Löwdin_charge_e": -0.15, "back_bonds_an_atom": {"before": 2.0, "kept": 2.0}, "kept_back_bonds": {"to": "Ti", "length_Å": [1.817, 2.012], "ICOHP_eV": [-6.06, -3.58], "ICOBI": [0.99, 0.492]}}, {"atoms": "1 Ti, bonded to 1 F of the added atoms", "rise_Å": 0.4, "Bader_charge_e": [2.33, 2.4], "change_of_Löwdin_charge_e": 0.05, "back_bonds_an_atom": {"before": 5.0, "kept": 5.0}, "kept_back_bonds": {"to": "O", "length_Å": [1.911, 2.005], "ICOHP_eV": [-4.71, -3.74], "ICOBI": [0.727, 0.55]}}], "broken_back_bonds_in_the_cell": 0}, "levels_eV": {"about": "The edges are the highest filled and lowest empty levels on the mesh, from the vacuum over the top face. The whole slab's are often states of its untreated back, so the upper half's take only levels with a third or more of their weight above about the starting slab's middle, and can jump by 1 eV or more as a level crosses that share. They are a thin slab's, which may be surface states, and aren't the bulk's ionisation energy or electron affinity.", "edges": {"r²SCAN+rVV10": {"before": {"whole_slab": [-7.53, -5.29], "upper_half": [-7.93, -5.29]}, "after": {"whole_slab": [-7.51, -5.24], "upper_half": [-7.92, -5.24]}}, "HSE06": {"before": {"whole_slab": [-8.27, -4.87], "upper_half": [-8.65, -4.87]}, "after": {"whole_slab": [-8.26, -4.83], "upper_half": [-8.68, -4.83]}}}, "rise_of_the_vacuum_level_over_the_held_atoms'_potential": {"r²SCAN+rVV10": 0.0, "RPBE": 0.02, "rev-vdW-DF2": 0.0, "HSE06": 0.02}}, "other_structures": {"others_that_r²SCAN+rVV10_relaxed_to_within_0.01_to_0.2_eV_a_cell": 1, "some_with_other_sites_or_bonds (which needn't be the next lowest)": [{"r²SCAN+rVV10_energy_above_this_one_eV_a_cell": 0.08, "added_atoms": "1 F bonded to 1 Ti; 1 H bonded to 1 O. Broken bonds of the surface's own: 1."}]}, "structure": {"about": "Relaxed in r²SCAN+rVV10, in Cartesian Å, and without its 84 deepest atoms.", "cell": [[10.972, 0.0, 0.0], [3.312, 10.46, 0.0], [0.0, 0.0, 30.0]], "added": ["H 4.84 8.39 12.84", "F 3.45 10.28 12.81"], "others": ["O 5.21 7.88 12.11", "O 11.45 4.34 12.08", "O 6.70 0.87 12.08", "O 9.09 2.59 12.08", "O 2.86 6.10 12.05", "O 7.61 9.58 12.05", "Ti 3.34 10.44 11.04", "Ti 12.61 5.18 11.00", "Ti 5.55 0.01 11.00", "Ti 7.89 1.74 11.00", "Ti 10.25 3.47 11.00", "O 7.62 7.08 10.96", "O 10.00 8.81 10.96", "O 5.25 5.34 10.96", "O 2.87 3.59 10.96", "O 9.06 5.11 10.96", "O 6.69 3.37 10.96", "O 11.45 6.84 10.94", "O 4.32 1.62 10.94", "O 11.48 1.86 10.93", "O 9.05 0.09 10.93", "Ti 6.54 8.77 10.88", "Ti 3.96 6.88 10.88", "O 2.84 8.54 10.86", "O 5.30 10.33 10.86", "Ti 7.15 5.23 10.63", "Ti 9.55 6.96 10.62", "Ti 4.78 3.46 10.62", "Ti 2.39 1.73 10.62", "Ti 11.93 8.71 10.62", "O 11.46 4.36 9.53", "O 6.68 0.85 9.53", "O 9.07 2.61 9.53", "O 5.28 7.79 9.52", "O 2.88 6.07 9.52", "O 7.64 9.55 9.52", "O 3.33 10.45 8.85", "O 7.15 5.23 8.84", "O 9.54 6.97 8.84", "O 4.78 3.48 8.83", "O 2.41 1.76 8.83", "O 11.89 8.71 8.83"]}, "run_times": ["r²SCAN+rVV10 relaxation of the starting surface in our DFT code, with other functionals' single points (126 atoms): 2,396 s on 16 vCPUs (Intel Xeon).", "r²SCAN+rVV10 relaxations of a gas in our DFT code, with other functionals' single points (2 atoms): 1,851 s on 8 vCPUs (AMD EPYC).", "relaxations with the treatment undone, on the learned potential PET-MAD-S (1.6): 32 s on 16 vCPUs (Intel Xeon).", "HSE06 single points in our DFT code, from r²SCAN+rVV10's states, 2 runs (126 to 128 atoms): 1,237 to 1,703 s each on 32 vCPUs (Intel Xeon).", "basin hopping on the learned potentials PET-MAD-XS and PET-MAD-S (1.6), 2 runs (128 atoms): 1,246 to 1,342 s each on 16 vCPUs (AMD EPYC).", "r²SCAN+rVV10 relaxations of a coverage's candidates in our DFT code, with other functionals' single points, 2 runs (128 atoms): 1,101 to 1,980 s each on 16 vCPUs (AMD EPYC, AMD EPYC 9755).", "relaxations with a learned potential, and not DFT (128 atoms): 2 s on one shared H100.", "a look for atoms to remove, on the learned potential PET-MAD-S (1.6): 2 s on 16 vCPUs (AMD EPYC)."]}